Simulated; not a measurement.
{"formula": "TlZnAsO4", "space_group": "P2_1", "property": "infrared spectrum", "method": {"name": "r²SCAN, from the harmonic vibrations at Γ and the Born charges", "program": "dft", "known_error": "In our tests of r²SCAN on 200 measured infrared and Raman lines of 41 crystals, half of the frequencies were within 1.6% and nine in ten within 7%, soft ones worst, but no intensity was compared with a measurement."}, "notes": ["By symmetry, the optical modes are 41A + 40B, seen in both Raman and infrared spectra.", "Only a few kinds of bond are examined in naming a mode's motion, so it may also stretch others.", "The lines are at their harmonic, transverse frequencies. Stability away from Γ wasn't calculated. Intensities are areas, averaged over directions and for a mole of the formula as it's written. A relative one has the largest as 100. Brackets give the direction of the field that is absorbed. Only the main shares of the kinetic energy are given.", "The values leave out spin–orbit coupling.", "The remaining notes are on the crystal's structure and ground state.", "The gap in r²SCAN is typically 20 to 30% too narrow, by our tests.", "With spin–orbit coupling a gap in r²SCAN is usually too narrow, so it needn't be nearer the real one than the gap without."], "structure": {"cell": {"a": 8.949, "b": 5.645, "c": 8.924, "beta": 91.25}, "sites": [["Tl", "2a", 0.0023, 0, 0.3243], ["Tl", "2a", 0.4972, 0.9659, 0.1874], ["Zn", "2a", 0.172, 0.9521, 0.9268], ["Zn", "2a", 0.3218, 0.4826, 0.4012], ["As", "2a", 0.19, 0.4561, 0.0647], ["As", "2a", 0.313, 0.9817, 0.6009], ["O", "2a", 0.0209, 0.4902, 0.9776], ["O", "2a", 0.1713, 0.3922, 0.2483], ["O", "2a", 0.1799, 0.8779, 0.716], ["O", "2a", 0.2772, 0.2717, 0.5661], ["O", "2a", 0.2853, 0.2378, 0.9782], ["O", "2a", 0.2854, 0.7117, 0.0415], ["O", "2a", 0.3015, 0.8231, 0.44], ["O", "2a", 0.4821, 0.9533, 0.6875]], "relaxed_in": "r²SCAN", "starting_structure": "a calculated one from the Materials Project"}, "values": {"infrared_active_lines": 81, "strongest_line_cm-1": 795, "its_intensity_km_per_mol": 481, "total_intensity_km_per_mol": 3544, "highest_polar_longitudinal_frequency_cm-1": 881, "lines": [{"frequency_cm-1": 33, "symmetry": "A (∥ b)", "relative_intensity": 0, "raman_active": true, "kinetic_energy": "Tl 93%"}, {"frequency_cm-1": 34, "symmetry": "B (⊥ b)", "relative_intensity": 0, "raman_active": true, "kinetic_energy": "Tl 90%"}, {"frequency_cm-1": 35, "symmetry": "A (∥ b)", "relative_intensity": 0, "raman_active": true, "kinetic_energy": "Tl 75%"}, {"frequency_cm-1": 39, "symmetry": "A (∥ b)", "relative_intensity": 0, "raman_active": true, "kinetic_energy": "Tl 91%"}, {"frequency_cm-1": 41, "symmetry": "B (⊥ b)", "relative_intensity": 0, "raman_active": true, "kinetic_energy": "Tl 88%"}, {"frequency_cm-1": 43, "symmetry": "A (∥ b)", "relative_intensity": 0, "raman_active": true, "kinetic_energy": "Tl 77%"}, {"frequency_cm-1": 46, "symmetry": "B (⊥ b)", "relative_intensity": 0, "raman_active": true, "kinetic_energy": "Tl 70%"}, {"frequency_cm-1": 48, "symmetry": "B (⊥ b)", "relative_intensity": 0, "raman_active": true, "kinetic_energy": "Tl 94%"}, {"frequency_cm-1": 52, "symmetry": "B (⊥ b)", "relative_intensity": 1, "raman_active": true, "kinetic_energy": "Zn 28%, Tl 26%, O 23%"}, {"frequency_cm-1": 54, "symmetry": "A (∥ b)", "relative_intensity": 0, "raman_active": true, "kinetic_energy": "Tl 86%"}, {"frequency_cm-1": 55, "symmetry": "A (∥ b)", "relative_intensity": 4, "raman_active": true, "kinetic_energy": "Tl 35%, O 26%, Zn 21%"}, {"frequency_cm-1": 56, "symmetry": "B (⊥ b)", "relative_intensity": 7, "raman_active": true, "kinetic_energy": "Tl 33%, O 31%, Zn 19%"}, {"frequency_cm-1": 60, "symmetry": "A (∥ b)", "relative_intensity": 0, "raman_active": true, "kinetic_energy": "O 28%, Tl 26%, As 24%"}, {"frequency_cm-1": 62, "symmetry": "A (∥ b)", "relative_intensity": 3, "raman_active": true, "kinetic_energy": "Tl 50%, O 20%, As 16%"}, {"frequency_cm-1": 65, "symmetry": "B (⊥ b)", "relative_intensity": 5, "raman_active": true, "kinetic_energy": "Tl 49%, Zn 18%, O 17%"}, {"frequency_cm-1": 74, "symmetry": "B (⊥ b)", "relative_intensity": 2, "raman_active": true, "kinetic_energy": "Zn 34%, O 23%, As 23%"}, {"frequency_cm-1": 83, "symmetry": "A (∥ b)", "relative_intensity": 1, "raman_active": true, "kinetic_energy": "Zn 41%, O 29%, As 29%"}, {"frequency_cm-1": 85, "symmetry": "B (⊥ b)", "relative_intensity": 0, "raman_active": true, "kinetic_energy": "O 83%", "motion": "turns AsO₄ groups"}, {"frequency_cm-1": 94, "symmetry": "A (∥ b)", "relative_intensity": 0, "raman_active": true, "kinetic_energy": "O 59%, Zn 22%, As 16%"}, {"frequency_cm-1": 95, "symmetry": "B (⊥ b)", "relative_intensity": 0, "raman_active": true, "kinetic_energy": "Zn 31%, O 29%, As 21%"}, {"frequency_cm-1": 102, "symmetry": "A (∥ b)", "relative_intensity": 5, "raman_active": true, "kinetic_energy": "O 67%, Zn 21%", "motion": "turns AsO₄ groups"}, {"frequency_cm-1": 107, "symmetry": "A (∥ b)", "relative_intensity": 1, "raman_active": true, "kinetic_energy": "O 40%, Zn 34%, As 25%"}, {"frequency_cm-1": 118, "symmetry": "B (⊥ b)", "relative_intensity": 0, "raman_active": true, "kinetic_energy": "O 80%", "motion": "turns AsO₄ groups"}, {"frequency_cm-1": 120, "symmetry": "A (∥ b)", "relative_intensity": 0, "raman_active": true, "kinetic_energy": "O 83%", "motion": "turns AsO₄ groups"}, {"frequency_cm-1": 124, "symmetry": "A (∥ b)", "relative_intensity": 3, "raman_active": true, "kinetic_energy": "O 65%, As 18%, Zn 16%"}, {"frequency_cm-1": 127, "symmetry": "B (⊥ b)", "relative_intensity": 2, "raman_active": true, "kinetic_energy": "O 40%, Zn 39%, As 19%"}, {"frequency_cm-1": 131, "symmetry": "A (∥ b)", "relative_intensity": 0, "raman_active": true, "kinetic_energy": "Zn 52%, O 33%"}, {"frequency_cm-1": 143, "symmetry": "B (⊥ b)", "relative_intensity": 7, "raman_active": true, "kinetic_energy": "Zn 44%, O 30%, As 25%"}, {"frequency_cm-1": 156, "symmetry": "B (⊥ b)", "relative_intensity": 3, "raman_active": true, "kinetic_energy": "O 45%, Zn 42%"}, {"frequency_cm-1": 159, "symmetry": "A (∥ b)", "relative_intensity": 0, "raman_active": true, "kinetic_energy": "Zn 46%, O 37%, As 17%"}, {"frequency_cm-1": 179, "symmetry": "B (⊥ b)", "relative_intensity": 2, "raman_active": true, "kinetic_energy": "O 54%, Zn 30%, As 15%"}, {"frequency_cm-1": 189, "symmetry": "A (∥ b)", "relative_intensity": 3, "raman_active": true, "kinetic_energy": "O 37%, As 35%, Zn 27%", "motion": "shifts AsO₄ groups"}, {"frequency_cm-1": 197, "symmetry": "B (⊥ b)", "relative_intensity": 2, "raman_active": true, "kinetic_energy": "O 55%, Zn 35%"}, {"frequency_cm-1": 198, "symmetry": "A (∥ b)", "relative_intensity": 11, "raman_active": true, "kinetic_energy": "Zn 44%, O 41%"}, {"frequency_cm-1": 209, "symmetry": "B (⊥ b)", "relative_intensity": 15, "raman_active": true, "kinetic_energy": "Zn 37%, As 36%, O 27%"}, {"frequency_cm-1": 219, "symmetry": "A (∥ b)", "relative_intensity": 8, "raman_active": true, "kinetic_energy": "Zn 41%, O 35%, As 23%"}, {"frequency_cm-1": 223, "symmetry": "B (⊥ b)", "relative_intensity": 15, "raman_active": true, "kinetic_energy": "Zn 42%, O 37%, As 21%"}, {"frequency_cm-1": 233, "symmetry": "B (⊥ b)", "relative_intensity": 2, "raman_active": true, "kinetic_energy": "O 66%, Zn 19%"}, {"frequency_cm-1": 234, "symmetry": "A (∥ b)", "relative_intensity": 0, "raman_active": true, "kinetic_energy": "O 70%, Zn 24%"}, {"frequency_cm-1": 254, "symmetry": "A (∥ b)", "relative_intensity": 5, "raman_active": true, "kinetic_energy": "O 53%, Zn 27%, As 20%"}, {"frequency_cm-1": 261, "symmetry": "A (∥ b)", "relative_intensity": 5, "raman_active": true, "kinetic_energy": "O 75%"}, {"frequency_cm-1": 268, "symmetry": "B (⊥ b)", "relative_intensity": 0, "raman_active": true, "kinetic_energy": "O 63%, Zn 23%"}, {"frequency_cm-1": 281, "symmetry": "B (⊥ b)", "relative_intensity": 0, "raman_active": true, "kinetic_energy": "O 64%, As 18%, Zn 17%"}, {"frequency_cm-1": 295, "symmetry": "A (∥ b)", "relative_intensity": 0, "raman_active": true, "kinetic_energy": "O 70%, As 16%", "motion": "bends AsO₄ groups"}, {"frequency_cm-1": 304, "symmetry": "A (∥ b)", "relative_intensity": 5, "raman_active": true, "kinetic_energy": "O 75%, As 20%", "motion": "bends AsO₄ groups"}, {"frequency_cm-1": 315, "symmetry": "B (⊥ b)", "relative_intensity": 4, "raman_active": true, "kinetic_energy": "O 80%, As 17%", "motion": "bends AsO₄ groups"}, {"frequency_cm-1": 325, "symmetry": "B (⊥ b)", "relative_intensity": 2, "raman_active": true, "kinetic_energy": "O 83%", "motion": "bends AsO₄ groups"}, {"frequency_cm-1": 335, "symmetry": "A (∥ b)", "relative_intensity": 7, "raman_active": true, "kinetic_energy": "O 64%, As 29%", "motion": "bends AsO₄ groups"}, {"frequency_cm-1": 358, "symmetry": "B (⊥ b)", "relative_intensity": 3, "raman_active": true, "kinetic_energy": "O 74%, Zn 17%", "motion": "turns AsO₄ groups"}, {"frequency_cm-1": 365, "symmetry": "B (⊥ b)", "relative_intensity": 14, "raman_active": true, "kinetic_energy": "O 83%", "motion": "bends AsO₄ groups"}, {"frequency_cm-1": 378, "symmetry": "A (∥ b)", "relative_intensity": 19, "raman_active": true, "kinetic_energy": "O 85%"}, {"frequency_cm-1": 390, "symmetry": "B (⊥ b)", "relative_intensity": 19, "raman_active": true, "kinetic_energy": "O 84%", "motion": "bends AsO₄ groups"}, {"frequency_cm-1": 394, "symmetry": "A (∥ b)", "relative_intensity": 1, "raman_active": true, "kinetic_energy": "O 92%", "motion": "bends AsO₄ groups"}, {"frequency_cm-1": 413, "symmetry": "B (⊥ b)", "relative_intensity": 1, "raman_active": true, "kinetic_energy": "O 75%, As 19%", "motion": "bends AsO₄ groups"}, {"frequency_cm-1": 422, "symmetry": "A (∥ b)", "relative_intensity": 3, "raman_active": true, "kinetic_energy": "O 70%, As 17%", "motion": "bends AsO₄ groups"}, {"frequency_cm-1": 427, "symmetry": "A (∥ b)", "relative_intensity": 7, "raman_active": true, "kinetic_energy": "O 83%", "motion": "bends AsO₄ groups"}, {"frequency_cm-1": 433, "symmetry": "B (⊥ b)", "relative_intensity": 9, "raman_active": true, "kinetic_energy": "O 90%", "motion": "bends AsO₄ groups"}, {"frequency_cm-1": 440, "symmetry": "A (∥ b)", "relative_intensity": 1, "raman_active": true, "kinetic_energy": "O 79%, As 16%", "motion": "bends AsO₄ groups"}, {"frequency_cm-1": 446, "symmetry": "B (⊥ b)", "relative_intensity": 15, "raman_active": true, "kinetic_energy": "O 79%", "motion": "bends AsO₄ groups"}, {"frequency_cm-1": 456, "symmetry": "A (∥ b)", "relative_intensity": 11, "raman_active": true, "kinetic_energy": "O 78%", "motion": "bends AsO₄ groups"}, {"frequency_cm-1": 476, "symmetry": "B (⊥ b)", "relative_intensity": 31, "raman_active": true, "kinetic_energy": "O 78%", "motion": "bends AsO₄ groups"}, {"frequency_cm-1": 480, "symmetry": "B (⊥ b)", "relative_intensity": 33, "raman_active": true, "kinetic_energy": "O 82%", "motion": "bends AsO₄ groups"}, {"frequency_cm-1": 481, "symmetry": "A (∥ b)", "relative_intensity": 6, "raman_active": true, "kinetic_energy": "O 81%", "motion": "bends AsO₄ groups"}, {"frequency_cm-1": 492, "symmetry": "B (⊥ b)", "relative_intensity": 25, "raman_active": true, "kinetic_energy": "O 83%", "motion": "bends AsO₄ groups"}, {"frequency_cm-1": 517, "symmetry": "A (∥ b)", "relative_intensity": 2, "raman_active": true, "kinetic_energy": "O 84%", "motion": "bends AsO₄ groups"}, {"frequency_cm-1": 786, "symmetry": "A (∥ b)", "relative_intensity": 62, "raman_active": true, "kinetic_energy": "O 80%, As 20%", "motion": "stretches As–O antisymmetrically"}, {"frequency_cm-1": 787, "symmetry": "B (⊥ b)", "relative_intensity": 13, "raman_active": true, "kinetic_energy": "O 80%, As 20%", "motion": "stretches As–O antisymmetrically"}, {"frequency_cm-1": 795, "symmetry": "B (⊥ b)", "relative_intensity": 100, "raman_active": true, "kinetic_energy": "O 82%, As 17%", "motion": "stretches As–O antisymmetrically"}, {"frequency_cm-1": 797, "symmetry": "A (∥ b)", "relative_intensity": 51, "raman_active": true, "kinetic_energy": "O 82%, As 17%", "motion": "stretches As–O antisymmetrically"}, {"frequency_cm-1": 798, "symmetry": "A (∥ b)", "relative_intensity": 0, "raman_active": true, "kinetic_energy": "O 83%, As 17%", "motion": "stretches As–O antisymmetrically"}, {"frequency_cm-1": 803, "symmetry": "B (⊥ b)", "relative_intensity": 59, "raman_active": true, "kinetic_energy": "O 82%, As 18%", "motion": "stretches As–O antisymmetrically"}, {"frequency_cm-1": 804, "symmetry": "A (∥ b)", "relative_intensity": 31, "raman_active": true, "kinetic_energy": "O 82%, As 18%", "motion": "stretches As–O antisymmetrically"}, {"frequency_cm-1": 808, "symmetry": "B (⊥ b)", "relative_intensity": 63, "raman_active": true, "kinetic_energy": "O 82%, As 17%", "motion": "stretches As–O antisymmetrically"}, {"frequency_cm-1": 819, "symmetry": "A (∥ b)", "relative_intensity": 0, "raman_active": true, "kinetic_energy": "O 84%, As 16%", "motion": "stretches As–O antisymmetrically"}, {"frequency_cm-1": 823, "symmetry": "B (⊥ b)", "relative_intensity": 4, "raman_active": true, "kinetic_energy": "O 99%", "motion": "stretches As–O symmetrically"}, {"frequency_cm-1": 825, "symmetry": "A (∥ b)", "relative_intensity": 1, "raman_active": true, "kinetic_energy": "O 94%", "motion": "stretches As–O"}, {"frequency_cm-1": 833, "symmetry": "B (⊥ b)", "relative_intensity": 0, "raman_active": true, "kinetic_energy": "O 90%", "motion": "stretches As–O"}, {"frequency_cm-1": 835, "symmetry": "A (∥ b)", "relative_intensity": 0, "raman_active": true, "kinetic_energy": "O 94%", "motion": "stretches As–O"}, {"frequency_cm-1": 837, "symmetry": "B (⊥ b)", "relative_intensity": 2, "raman_active": true, "kinetic_energy": "O 91%", "motion": "stretches As–O"}, {"frequency_cm-1": 849, "symmetry": "A (∥ b)", "relative_intensity": 0, "raman_active": true, "kinetic_energy": "O 87%", "motion": "stretches As–O"}, {"frequency_cm-1": 867, "symmetry": "B (⊥ b)", "relative_intensity": 15, "raman_active": true, "kinetic_energy": "O 82%, As 18%", "motion": "stretches As–O antisymmetrically"}]}, "ground_state": {"method": "r²SCAN", "program": "dft", "energy_above_hull_meV_per_atom": 0, "magnetic_order": "none"}, "notes_on_the_results": {"notes": ["The Born charges, as means over directions and each element's atoms, are 1.77 for Tl, 2.23 for Zn, 3.48 for As and −1.87 for O. A line's dipole needn't follow from the mean Born charges, since their principal values run from −2.81 to −1.14 for O."]}, "run_times": {"this_property": ["r²SCAN DFPT Γ-point phonons, permittivity and Born charges with their ground state (28 atoms, 24 k-points, further k-points of its own for the field's response): 3.2 min on 16 vCPUs (Intel Xeon)."]}}